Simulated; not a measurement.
{"formula": "FeRh4Ga3", "space_group": "P4/mmm", "property": "altermagnetism and spin splitting", "method": {"name": "r²SCAN", "program": "dft", "known_error": "Its classing of a given order agreed with a second analysis for all 137 antiferromagnets in our tests, so it is as sure as the calculated order and structure."}, "notes": ["The remaining notes are on the crystal's structure and ground state.", "r²SCAN can give a metal moments that are too large, or that the real one lacks, and can choose the wrong order."], "values": {"is_altermagnet": false, "largest_spin_moment_within_a_sphere_μB": 3.4}, "structure": {"cell": {"a": 4.24, "c": 5.987}, "sites": [["Fe", "1a", 0, 0, 0], ["Rh", "4i", 0, 0.5, 0.2509], ["Ga", "1b", 0, 0, 0.5], ["Ga", "1c", 0.5, 0.5, 0], ["Ga", "1d", 0.5, 0.5, 0.5]], "relaxed_in": "r²SCAN", "starting_structure": "a calculated one from the Alexandria database"}, "ground_state": {"method": "r²SCAN", "program": "dft", "energy_above_hull_meV_per_atom": 0, "magnetic_order": "antiferromagnetic"}, "notes_on_the_results": {"notes": ["In the calculated order, spins are parallel out to 4.24 Å, and opposed in 1/3 of the Fe–Fe pairs at 5.99 Å and in all at 7.34 Å. The real crystal's pattern can be another.", "It isn't an altermagnet, since a translation takes one spin's atoms to the other's, which makes the two spins' bands the same at every k-point. None of the orders that were searched is one."]}}